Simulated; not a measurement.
{"formula": "BaAuAl2", "space_group": "Cmcm", "property": "electron–phonon coupling and superconductivity", "method": {"name": "Harmonic phonons and their coupling to the electrons by linear response in PBEsol, with spin–orbit coupling, and then the isotropic Eliashberg equations, with an assumed μ* of 0.13, the conventional value (arXiv:cond-mat/9604124), which we take at the phonons' root mean square energy", "program": "dft", "known_error": "In our tests on 11 heavy superconductors it gave 0.4 to 3.4 times the measured transition temperatures, and typically 0.8 times."}, "notes": ["The mesh of phonons stands for a supercell 12 Å wide. The electrons' smearing of 0.4 eV, with which the phonons were calculated, can hide a weak charge-density wave. For the sums over the Fermi surface, the phonons and their coupling were interpolated onto a much denser mesh.", "With an eighth of the points on the mesh for the Fermi surface, λ comes out within 1%, and the transition within 0.1 K. The full mesh's density of states is within 3% of the converged one. The phonons' own mesh wasn't refined. At q = (0, 0, 0.5), q = (0, 1, 0), q = (0.5, 0.5, 0) and q = (0.5, 0.5, 0.5) in the reciprocal axes of the cell that is given, where a distortion would double the primitive cell, the phonons are merely interpolated, so an instability there could be missed.", "A transition temperature of zero means that none was found down to 0.1 K.", "Our own script gets the gap at 0 K, which is Δ and not 2Δ, from the isotropic transition by Mitrović's fit, the coherence length from that gap, and the penetration depth from λ and the plasma energy, as means over directions for a crystal without defects.", "It's in PBEsol since we don't run r²SCAN's linear response with spin–orbit coupling."], "caution": "Some of these results are doubtful; see the notes after them.", "structure": {"cell": {"a": 4.327, "b": 12.662, "c": 7.417}, "sites": [["Ba", "4c", 0, 0.046, 0.25], ["Au", "4c", 0, 0.7742, 0.25], ["Al", "8f", 0, 0.3174, 0.0635]], "relaxed_in": "r²SCAN", "starting_structure": "a calculated one from the Alexandria database"}, "values": {"electron_phonon_coupling_lambda": 0.38, "lambda_by_the_element_that_moves": {"Ba": 0.1, "Au": 0.09, "Al": 0.19}, "three_lowest_branches_share_of_lambda_percent": 17, "most_strongly_coupled_share_of_the_zone_that_gives_half_of_lambda_percent": 46, "superconducting_temperature_K": 0.16, "superconducting_temperature_at_other_mu_star_K": {"0.10": 0.43, "0.16": 0}, "superconducting_temperature_anisotropic_K": 0.19, "superconducting_temperature_by_mcmillans_formula_K": 0.2, "superconducting_temperature_by_allen_and_dynes_formula_K": 0.2, "superconducting_gap_meV": 0.025, "london_penetration_depth_nm": 61, "coherence_length_nm": 3400, "sommerfeld_coefficient_with_phonon_enhancement_mJ_per_K2_per_mol_of_formula_units": 5.7, "states_of_both_spins_at_fermi_level_per_eV_per_atom": 0.44, "plasma_energy_eV": 3.8, "root_mean_square_fermi_speed_1e6_m_per_s": 0.56, "coupling_weighted_logarithmic_mean_phonon_energy_meV": 14, "coupling_weighted_root_mean_square_phonon_energy_meV": 19, "lambda_times_mean_square_phonon_energy_meV2": 130, "phonon_energy_below_which_half_of_lambda_lies_meV": 17, "highest_phonon_energy_meV": 41}, "ground_state": {"method": "r²SCAN", "program": "dft", "energy_above_hull_meV_per_atom": 0, "magnetic_order": "none"}, "notes_on_the_results": {"notes": ["The values aren't for the structure given, but for the one to which it relaxes again in PBEsol without spin–orbit coupling, where its volume is 3.6% smaller.", "The anisotropic transition temperature is from equations that let the gap vary over the Fermi surface, and follow the density of states away from the Fermi level. At a quarter of that temperature, the middle 90% of the states at the Fermi level have gaps of 0.020 to 0.034 meV, a spread of 51% of their mean. With a transition under 1 K, that spread is unsure, and isn't among the values."]}, "run_times": {"this_property": ["PBEsol single point, 2 runs (8 atoms): 6 s (48 k-points) and 23 s (480 k-points) on 4 vCPUs (Intel Xeon).", "PBEsol relaxation (8 atoms, 192 k-points, 6 steps): 22 s on 4 vCPUs (Intel Xeon).", "PBEsol+SOC DFPT electron–phonon coupling with its ground state, Boltzmann resistivity and Eliashberg equations (8 atoms, 162 k-points, 6-point q-mesh, 3,072-point fine k- and q-mesh): 2.5 h on 60 vCPUs (Intel Xeon).", "Together these used 148 vCPU-hours."]}}